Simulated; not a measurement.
{"formula": "TlRhUS3", "space_group": "Cmcm", "property": "orbital make-up of the electronic states", "method": {"name": "r²SCAN, with Löwdin's projections of the states", "program": "our DFT code", "known_error": "In our tests on 61 crystals, our DFT code and VASP agreed within 0.05 eV on a centre and 1 point on a share nine times in ten, but another choice of orbitals often changes a share by 10 to 60% of itself, and typically moves a centre by 0.1 eV, or by 0.3 for an early metal's d and 0.7 for a metal's p."}, "notes": ["Our DFT code projects the states on free atoms' orbitals, made orthogonal by Löwdin's method, and our own script averages over energy, so counts and shares are approximate.", "A shell's centre is the mean energy of the middle 80% of its filled states, over all its element's atoms, and its marks are the means around their 10% and 90% points. Its count includes its share of the bonds, so a formally empty shell has one too.", "Energies are from the Fermi level, and states are counted down to −12 eV, or −17 for Tl 6s, Tl 6p, U 6d and S 3p. A shell may have gaps between its marks, so its centre is a mean and needn't be a level. Weight in a distant band can pull a mark far out, and the centre too.", "In reality the 5f states of U are much changed by spin–orbit coupling and by correlation, which are left out, so their figures are only a rough guide.", "Densities of states are of both spins, and are converged to about 5%, except beside narrow peaks and in dips. Those at the Fermi level are averaged over about 0.1 eV, so beside a steep edge they take in its tail.", "The rest of the states lies in shells that aren't named, such as most elements' outer s, or in no orbital, as between the atoms. Most metals' empty p shells aren't projected on, so their neighbours' counts and shares take in part of that weight.", "The d shell of U is wide enough to take in part of the neighbours' states, so its weight in the filled states and at the Fermi level can be too high.", "These states are calculated without spin–orbit coupling, which would split Tl 6p.", "The remaining notes are on the crystal's structure and ground state.", "A partly filled 5f shell has several states in r²SCAN, and a calculation can end in one that is up to 0.1 eV per atom above the lowest, with another gap and another ranking of the magnetic orders.", "The ground state's moments on uranium are the spins alone, without the orbital moments that spin–orbit coupling brings. The real moments on uranium, and their order, may be quite different, or they may vanish.", "r²SCAN puts the filled 5f levels of uranium too high and the empty ones too low, which can close a gap.", "r²SCAN can give a metal moments that are too large, or that the real one lacks, and can choose the wrong order."], "values": {"filled_shells": {"Tl 6s": {"electrons_per_atom": 1.9, "centre_eV": -5.06, "lower_mark_eV": -6.8, "upper_mark_eV": -2.4}, "Tl 6p": {"electrons_per_atom": 0.9, "centre_eV": null, "lower_mark_eV": null, "upper_mark_eV": -0.6}, "Rh 4d": {"electrons_per_atom": 8.1, "centre_eV": -2.45, "lower_mark_eV": -5.0, "upper_mark_eV": -0.6}, "U 6d": {"electrons_per_atom": 2.7, "centre_eV": null, "lower_mark_eV": null, "upper_mark_eV": -1.2}, "U 5f": {"electrons_per_atom": 2.9, "centre_eV": -0.97, "lower_mark_eV": -3.4, "upper_mark_eV": -0.2}, "S 3p": {"electrons_per_atom": 4.3, "centre_eV": -3.72, "lower_mark_eV": -5.6, "upper_mark_eV": -1.5}}, "states_at_the_fermi_level_per_eV_per_atom": 0.47, "mean_states_per_eV_per_atom_in_ranges_from_the_fermi_level": {"−1.5 to 0 eV": 0.76, "−0.3 to 0 eV": 0.72, "0 to 0.3 eV": 0.42, "0 to 1.5 eV": 0.83}, "shares_at_the_fermi_level_percent": {"U 5f": 49, "Rh 4d": 25, "S 3p": 15, "U 6d": 5, "Tl 6p": 3, "the rest": 2}, "states_at_the_fermi_level_per_eV_per_atom_of_its_element": {"Tl 6s": 0.012, "Tl 6p": 0.087, "Rh 4d": 0.7, "U 6d": 0.14, "U 5f": 1.39, "S 3p": 0.14}}, "structure": {"cell": {"a": 3.797, "b": 14.044, "c": 10.419}, "sites": [["Tl", "4c", 0, 0.2512, 0.25], ["Rh", "4c", 0, 0.5543, 0.25], ["U", "4a", 0, 0, 0], ["S", "4c", 0, 0.9583, 0.25], ["S", "8f", 0, 0.3696, 0.5431]], "relaxed_in": "r²SCAN", "starting_structure": "a calculated one from the Alexandria database"}, "ground_state": {"method": "r²SCAN", "program": "our DFT code", "energy_above_hull_meV_per_atom": 51, "magnetic_order": "antiferromagnetic"}, "notes_on_the_results": {"notes": ["Part of Tl 6p lies far down, among the s bands, which pull its lower mark down to −12.2 eV, and can pull its centre too, which comes out at −4.33 eV, so neither is given as a value.", "Part of U 6d lies far down, among the s bands, which pull its lower mark down to −13.4 eV, and can pull its centre too, which comes out at −4.92 eV, so neither is given as a value.", "Within 1.5 eV of the Fermi level the density of states, per eV and atom and averaged over about 0.1 eV, is highest (1.52) at +1.40 eV. Within 1.5 eV of the Fermi level it is lowest (0.37) at +0.35 eV.", "The remaining notes are on the crystal's structure and ground state.", "Spin–orbit coupling takes the ground state's density of states at the Fermi level from 0.47 to 0.57 per eV per atom."]}, "run_times": {"this_property": ["Our DFT code, r²SCAN single point with density of states (12 atoms, 400 k-points, 2,268-point k-mesh for the density of states, spin-polarised): 3.7 min on 16 vCPUs (Intel Xeon)."]}}